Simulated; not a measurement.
{"formula": "RbO3", "space_group": "P2_1", "property": "refractive index and optical absorption", "method": {"name": "r²SCAN by independent particles, moved to HSE06's gap, without excitons, local fields, phonons or spin–orbit coupling", "program": "dft", "known_error": "We have no test on magnets, and in our tests on 54 other crystals with direct gaps over 1.2 eV, it missed the refractive index measured below the gap by 3% on average."}, "notes": ["In a magnet one shift for all transitions is crude, and those within an ion's own shell, which colour many such crystals, are missing. Local fields, which are strong in a molecule or a molecular ion, would lower the index most along its bonds, and can halve the birefringence.", "The onsets share the error of HSE06's gap. We have no test on such magnets, and in our tests on 44 magnetic insulators of 3d metals HSE06 missed the measured gap by 0.7 eV on average.", "Coordinates of k are in the reciprocal axes of the conventional cell.", "The remaining notes are on the crystal's structure and ground state.", "r²SCAN can choose the wrong magnetic order, or give one to a crystal that really has none."], "caution": "The crystal's structure or ground state is in some doubt; see the notes after the results.", "structure": {"cell": {"a": 4.359, "b": 5.922, "c": 5.533, "beta": 99.9}, "sites": [["Rb", "2a", 0.0545, 0, 0.2285], ["O", "2a", 0.2261, 0.4933, 0.3248], ["O", "2a", 0.4841, 0.1821, 0.9073], ["O", "2a", 0.5139, 0.5338, 0.2759]], "relaxed_in": "r²SCAN", "starting_structure": "a calculated one from the Materials Cloud three-dimensional crystals database, as copied in the data set Massive Atomic Diversity"}, "values": {"refractive_index_at_long_wavelengths": 1.58, "electronic_permittivity": 2.51, "refractive_index_at_589_nm": 1.62, "refractive_index_at_589_nm_by_polarisation": {"at 49° from c": 1.46, "along b": 1.58, "at 39° from a": 1.81}, "birefringence_at_long_wavelengths": 0.29, "birefringence_at_589_nm": 0.344, "abbe_number": 18, "onset_of_direct_absorption_at_1_per_μm_eV": 3.4, "onset_above_band_gap_eV": 0.17, "onset_of_direct_absorption_at_10_per_μm_eV": 3.42, "direct_absorption_at_589_nm_per_μm": 0, "efficiency_of_an_ideal_solar_cell_0.5_μm_thick_by_direct_absorption_percent": 0.6}, "ground_state": {"method": "r²SCAN", "program": "dft", "energy_above_hull_meV_per_atom": 45, "magnetic_order": "antiferromagnetic"}, "notes_on_the_results": {"notes": ["Every transition is moved up by 1.63 eV, which makes the least direct gap 3.40 eV, as in HSE06. The band gap in HSE06 is 3.22 eV, and without phonons nothing is absorbed between the two.", "The transition across r²SCAN's least direct gap, at a point near k = (0.36, 0.32, −0.47), is forbidden or nearly so: its Kane energy 2|p|²/m is under 0.01 eV. No transition at that point up to 3.0 eV higher has a mean Kane energy of 1 eV. But absorption is strong just above that gap, so the transition across the least direct gap doesn't describe the edge.", "The polarisations' onsets lie close together: their spread, from where one reaches 1 per μm to where all do, is 0.01 eV.", "Up to 10 eV, the mean ε₂, smoothed by 0.1 eV, has peaks of 6.1 at 4.6 eV, 0.10 at 5.9 eV and 2.1 at 9.2 eV.", "The remaining notes are on the crystal's structure and ground state.", "Where a spin is spread over several atoms, as here, the gap in r²SCAN was typically about half of HSE06's in our tests."]}, "run_times": {"this_property": ["HSE06 single point with band energies (8 atoms, 48 k-points, bands at 5 k-points, spin-polarised): 26 s on 16 vCPUs (AMD EPYC).", "r²SCAN single point with independent-particle optics (8 atoms, 280 k-points, 140-point k-mesh for the optics, 56 bands, k·p interpolation between the k-points, spin-polarised): 31 s on 16 vCPUs (AMD EPYC).", "r²SCAN single point with independent-particle optics (8 atoms, 280 k-points, 1 k-point for the optics, 13 empty bands, spin-polarised): 39 s on 16 vCPUs (AMD EPYC).", "Together these used 26 vCPU-minutes."]}}